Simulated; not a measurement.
{"formula": "InGaO3", "space_group": "R-3", "property": "point defect", "of": {"defect": "interstitial O"}, "method": {"name": "r²SCAN supercell at one k-point, searched from several starting structures in PBEsol, relaxed in VASP, given its energies by single points in our DFT code, corrected for its size, and set against HSE06's band edges", "program": "VASP 6.6.1 for the supercells' structures, with our DFT code for their energies, our DFT code for the band edges and the permittivity, and pydefect 0.10.1 for the correction", "known_error": "This sort of defect wasn't checked systematically, but donors' levels deeper than 0.1 eV were 0.4 eV from measured ones on average, and anion vacancies' 0.6 eV; formation energies were 0.5 eV off for Schottky and Frenkel pairs, nearly all in halides, and a like calculation of neutral oxygen vacancies was 0.8 eV off. All those tests but the oxygen vacancies' had VASP's energies for the supercells, and not our DFT code's. The cells weren't relaxed again in our DFT code, which would usually change the energies only slightly. A capture's relaxation and emission peak are more sensitive to that."}, "notes": ["Charges from +4 to −2 were calculated, in a supercell of 80 atoms whose images lie 10.5 Å apart. There, at one mean-value k-point, away from Γ, VASP relaxed 25 defect structures with PBEsol, and then, with r²SCAN, the best at each charge that the defect held. A relaxation stops, often at its first step in the second functional, once it is predicted to gain under 4 meV more in the first or 8 meV in the second, and that gain is counted. One that runs out of steps may have up to 50 meV left. The size correction (after Kumagai and Oba) uses a static permittivity of 12.1 to 16.2 by axis.", "O₂ is taken as no richer than at 1000 K and 1 bar, and all else is at 0 K.", "The remaining notes are on the crystal's structure and ground state.", "The gap of an oxide of Zn, Cd, In or tetravalent Sn in r²SCAN is often half the real one."], "caution": "Some of these results are doubtful; see the notes after them.", "structure": {"cell": {"a": 5.226, "c": 14.113}, "sites": [["In", "6c", 0, 0, 0.1382], ["Ga", "6c", 0, 0, 0.3504], ["O", "18f", 0.0223, 0.3797, 0.9216]], "relaxed_in": "r²SCAN", "starting_structure": "a calculated one from the Alexandria database"}, "values": {"host_band_gap_eV": 3.42, "stable_charges": [3, 2, 1, 0, -2], "transition_levels": [{"charges": "+3/+2", "above_valence_band_eV": 0.49, "below_conduction_band_eV": 2.92}, {"charges": "+2/+1", "above_valence_band_eV": 0.74, "below_conduction_band_eV": 2.68}, {"charges": "+1/0", "above_valence_band_eV": 1.22, "below_conduction_band_eV": 2.2}, {"charges": "0/-2", "above_valence_band_eV": 3.22, "below_conduction_band_eV": 0.2}], "formation_energy_with_fermi_level_at_valence_band_top_eV": {"+3": 0.93, "+2": 1.43, "+1": 2.16, "0": 3.38, "-1": 6.77, "-2": 9.82}, "formation_energy_with_fermi_level_in_mid_gap_eV": 3.38, "growth_for_these_energies": {"favours_the_defect": "most", "chemical_potentials_from_elements_at_0_K_eV": {"O": -1.1}, "in_equilibrium_with": ["the phases into which the crystal would decompose, in its place", "O₂ gas at 1000 K and 1 bar"]}, "opposite_growth": {"chemical_potentials_from_elements_at_0_K_eV": {"O": -3.07}, "in_equilibrium_with": ["the phases into which the crystal would decompose, in its place", "solid Ga₂O₃ from the Materials Project", "solid InO from Alexandria"], "adds_to_formation_energy_eV": 1.97}, "unpaired_electrons": {"+3": 1, "+2": 0, "+1": 1, "0": 0, "-2": 0}, "capture_of_a_carrier": {"charge_before": 1, "captures": "electron", "zero_phonon_line_eV": 2.2, "relaxation_energy_eV": null, "mean_phonon_energy_meV": null, "huang_rhys_factor": null, "classical_barrier_to_nonradiative_capture_eV": null, "emission_peak_if_radiative_eV": null, "emission_width_at_300_K_eV": null}}, "ground_state": {"method": "r²SCAN", "program": "our DFT code", "energy_above_hull_meV_per_atom": 44, "magnetic_order": "none"}, "notes_on_the_results": {"notes": ["Aligned by the mean electrostatic potential, HSE06's valence-band top lies 0.77 eV below r²SCAN's, and its conduction-band bottom 0.21 eV above r²SCAN's, whose gap is 2.44 eV with the supercell's settings. Unless it is said below, a deep level stays put while those edges move, so its depth changes by that edge's shift.", "The formation energies and levels are from single points in our DFT code with r²SCAN, at the same k-point, on the structures that VASP relaxed: the perfect cell's and the defect's at charges of +4, +3, +2, +1, 0, −1 and −2. The elements' energies are our DFT code's too, as the chemical potentials are. The structures, the spins, the orbitals that decide which states count and the relaxation that follows a capture are VASP's. So are r²SCAN's own gap and band edges above, and the energy by which the perfect crystal traps a carrier, which therefore compares only roughly with the energies here.", "The level (0/−2) takes more than one electron at once (negative U), and there the charge −1 lies 0.17 eV higher.", "At a charge of −2, it has 2 Ga at 2.00 to 2.20 Å, 2 In at 2.15 to 2.19 Å and 2 O at 2.37 Å, and one O atom has moved 1.2 Å away from it. At a charge of 0, it has 1 O at 1.51 Å. At a charge of +1, with one unpaired electron and 68% of the atoms' spin on two O, it has 1 O at 1.41 Å. At a charge of +2, it has 2 O at 1.45 to 1.48 Å. At a charge of +3, with one unpaired electron and 59% of the atoms' spin on two O, it has 2 O at 1.44 Å.", "These energies put the crystal 42 meV per atom above its competing phases of other formulas, so it is taken as level with them, which narrows the chemical potentials' range or fixes them. From its element at 0 K, whatever else that would form, it costs 1.10 eV less.", "At a charge of +1 the defect can capture an electron from the conduction-band bottom, which frees 2.20 eV. The energy that the atoms then give to phonons is too sensitive to the small forces that were left on the initial structure, so it isn't given, and nor is what follows from it. Any error in HSE06's gap passes into these energies.", "That near the conduction-band bottom, and at so high a charge, (0/−2) may not lie in the gap at all, given the error of the correction for the cell's size.", "With the Fermi level at the valence-band top, the formation energy is 2.83 eV at a charge of +4. By these runs that charge is never stable, and in a larger cell the defect may not keep it.", "The level (+3/+2) lies inside r²SCAN's own valence band, and would leave the gap if it moved with that edge to HSE06's. The level (+2/+1) lies inside r²SCAN's own valence band, and would leave the gap if it moved with that edge to HSE06's. The level (0/−2) lies inside r²SCAN's own conduction band, and would leave the gap if it moved with that edge to HSE06's. By this method, the last hole at a charge of +3 is bound hardly more deeply, if at all, than one that traps itself in the perfect crystal, which gains 0.46 eV with its self-interaction avoided. So it may belong or pass to the host, and that charge may not be stable. Each charge's spin was chosen in PBEsol, at a k-point that splits degenerate levels, so a higher one may be the true one. Only its likeliest places were calculated, so a lower one may have been missed. Only the nearest neighbours are listed, so longer bonds may be left out. HSE06 often makes so wide a gap too narrow, by a few tenths of an eV or, in the widest, by over 2 eV, so levels may lie further from one edge or both than is given, and one just inside the true gap may be missed. The edges' error also passes into the formation energies of charged states, and of those with a shallow or localised carrier.", "The remaining notes are on the crystal's structure and ground state.", "The crystal lies 44 meV per atom above another structure of this formula, a measured one (COD 4031807) in space group P6_3/mmc."]}, "run_times": {"this_property": ["Our DFT code, r²SCAN single point, 9 runs: from 7 s (10 atoms, 98 k-points) to 1.8 min (81 atoms, 1 k-point, spin-polarised, charged cell) on 4 vCPUs, summing to 9.3 min.", "Our DFT code, HSE06 single point with band energies (10 atoms, 98 k-points, bands at 3 k-points): 50 s on 16 vCPUs (AMD EPYC).", "Our DFT code, r²SCAN single point with band energies (10 atoms, 196 k-points, bands at 4 k-points): 9 s on 4 vCPUs (AMD EPYC).", "Our DFT code, r²SCAN DFPT Γ-point phonons, permittivity and Born charges with their ground state (10 atoms, 5×5×5 k-mesh, further k-points of its own for the field's response): 31 s on 16 vCPUs (AMD EPYC).", "pydefect, finite-size charge corrections, 26 runs: 2 to 3 s each on 4 vCPUs (AMD EPYC), summing to 54 s.", "Its runs, timed or not, include those on the perfect crystal, and any on an element, but not those behind its hull of competing phases."]}}